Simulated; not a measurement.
{"formula": "Ca12MgAg5", "space_group": "Immm", "property": "electric field gradients and quadrupole couplings", "method": {"name": "r²SCAN", "program": "dft", "known_error": "In our tests on 74 crystals, 83 quadrupole couplings of various elements lay typically 10% from the measured ones, and within 25% four times in five, though small ones can be far off."}, "notes": ["The gradients are for atoms at rest. Vzz is the tensor's principal value of largest size. A coupling is the size of eQVzz/h, for the isotope's tabulated quadrupole moment Q (Stone, IAEA, INDC(NDS)-0833, 2021). A site's number counts its element's sites in the structure's order."], "caution": "Some of these results are doubtful; see the notes after them.", "structure": {"cell": {"a": 9.967, "b": 10.224, "c": 11.36}, "sites": [["Ca", "8l", 0, 0.1918, 0.2662], ["Ca", "8m", 0.3045, 0, 0.1699], ["Ca", "8n", 0.2172, 0.3191, 0], ["Mg", "2a", 0, 0, 0], ["Ag", "2c", 0.5, 0.5, 0], ["Ag", "4h", 0, 0.3475, 0.5], ["Ag", "4j", 0.5, 0, 0.3753]], "relaxed_in": "r²SCAN", "starting_structure": "a calculated one from the Alexandria database"}, "values": {"sites": {"Ca1": {"Vzz_1e21_V_per_m2": 1.33, "asymmetry": 0.58, "isotope": "43Ca", "quadrupole_coupling_size_MHz": 1.32, "highest_NQR_line_MHz": 0.272}, "Ca2": {"Vzz_1e21_V_per_m2": -0.91, "asymmetry": 0.71, "isotope": "43Ca", "quadrupole_coupling_size_MHz": 0.896, "highest_NQR_line_MHz": 0.182}, "Ca3": {"Vzz_1e21_V_per_m2": -1.33, "asymmetry": 0.1, "isotope": "43Ca", "quadrupole_coupling_size_MHz": 1.31, "highest_NQR_line_MHz": 0.281}, "Mg": {"Vzz_1e21_V_per_m2": 0.56, "asymmetry": 0.89, "Vzz_axis": "along b", "isotope": "25Mg", "quadrupole_coupling_size_MHz": 2.68, "highest_NQR_line_MHz": 0.72}, "Ag1": {"Vzz_1e21_V_per_m2": -0.72, "asymmetry": 0.63}, "Ag2": {"Vzz_1e21_V_per_m2": 3.12, "asymmetry": 0.81}, "Ag3": {"Vzz_1e21_V_per_m2": 3.84, "asymmetry": 0.25}}}, "ground_state": {"method": "r²SCAN", "program": "dft", "energy_above_hull_meV_per_atom": 19, "magnetic_order": "none"}, "notes_on_the_results": {"notes": ["At Ca1, Ca2, Ca3, Ag1, Ag2 and Ag3, a coarser mesh of k-points may change the gradient by up to a quarter, or by 0.04 × 10²¹ V/m² where it is small.", "Where the asymmetry is near 1, Vzz's sign and axis say little."]}, "run_times": {"this_property": ["r²SCAN single point with electric field gradients, 2 runs (18 atoms): 19 s (192 k-points) and 28 s (7×7×7 k-mesh) on 16 vCPUs (AMD EPYC)."]}}